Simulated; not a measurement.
{"formula": "Ag4Zn2Sn", "space_group": "I4/mmm", "property": "optical response and colour of a metal", "method": {"name": "r²SCAN", "program": "dft", "known_error": "In our tests on 21 metals, its reflectance near 633 nm missed the measured one by 4 percentage points in the median, but by 19 to 28 in copper, TiN and AuAl₂, and in an earlier test by 38 in VN."}, "notes": ["The spectrum is that of independent particles, without local fields or spin–orbit coupling. The free electrons' damping isn't calculated, but taken as 0.1 eV. The transitions between bands are smeared by 0.1 eV, and their lifetimes, which would smooth peaks and dips, are left out.", "A reflectance is a flat surface's at normal incidence, and the colour is that of its mirror reflection in daylight. They and ε are means over polarisations. The film is free-standing and has that mean ε, and the sunlight is AM1.5G. The sphere is far smaller than the wavelength, and a value for a range is a mean over photon energy.", "r²SCAN puts the filled d bands of Ag too high, so any transitions from them begin too low, in a true metal by some tenths of an eV.", "The lowest plasmon is taken as the first energy at which ε₁ rises through zero with an ε₂ under 2, or under 5 if that zero is sharp. The strongest peak of energy loss can lie far higher. Over 8 eV ε₁ often grazes zero, so the plasmon can be many eV wide, and another zero could have counted. Its energy hasn't been tested against measurement.", "The remaining notes are on the crystal's structure and ground state.", "r²SCAN puts grey tin, the reference for Sn, about 0.1 eV per atom too far below white tin, the metal (against the real difference in Mehl et al., arXiv:2010.07168). So a metal's formation energy can be about 0.1 eV too high for each Sn atom, as our fit to measured intermetallics also finds, with a wide scatter. That changes its energy above the hull only where elemental Sn is a competing phase."], "values": {"unscreened_plasma_energy_of_free_electrons_eV": 6.77, "polarisation_of_plasmon_and_onset": "none, as they are those of the mean ε", "lowest_plasmon_eV": 10.26, "interband_onset_eV": null, "reflectance_percent": {"450 nm": 78, "550 nm": 78, "633 nm": 77, "650 nm": 78}, "permittivity_at_633_nm": {"ε1": -21, "ε2": 19}, "interband_ε2": {"0.5 eV": 108, "0.75 eV": 50, "1 eV": 71, "1.25 eV": 50, "1.5 eV": 27, "2 eV": 18, "3 eV": 6.5, "5 eV": 3.3}, "plasmonic_quality_−ε1/ε2_at_633_nm": 1.1, "colour_CIELAB": {"L*": 91, "a*": -1, "b*": 0, "C*": 1}, "sunlight_absorbed_by_an_opaque_piece_percent": 20, "daylight_through_a_10_nm_film_percent": 19, "width_of_hyperbolic_range_eV": 0.0, "absorption_of_a_small_sphere_in_water_um2_per_um3": {"400 to 700 nm": 11, "700 to 1350 nm": 2.1}, "mean_interband_ε2_from_800_to_2500_nm": 57}, "structure": {"cell": {"a": 6.975, "c": 5.21}, "sites": [["Ag", "8h", 0.3008, 0.3008, 0], ["Zn", "4d", 0, 0.5, 0.25], ["Sn", "2a", 0, 0, 0]], "relaxed_in": "r²SCAN", "starting_structure": "a calculated one from the Alexandria database"}, "ground_state": {"method": "r²SCAN", "program": "dft", "energy_above_hull_meV_per_atom": 117, "magnetic_order": "none"}, "notes_on_the_results": {"notes": ["The free electrons' plasma energy is 6.77 eV (6.7 across c and 6.9 along c). With the transitions between bands, the lowest plasmon lies at 10.26 eV, where the mean ε₁ rises through zero and ε₂, with the free electrons' part, is 1.5.", "Up to 8 eV, the mean ε₂ of the transitions between bands has local peaks of 109 at 0.4 eV and 73 at 1.0 eV. It is already over 1 at 0.3 eV, the lowest energy that is looked at, so no onset is given. A clear window, in which it stays under 1 just above the plasmon, is looked for only where the plasmon lies under 5 eV.", "At 633 nm, depending on the polarisation, it reflects 76% across c and 80% along c, a contrast of 4 points.", "The absorption of a small sphere of it in water has no strong, clear peak between 0.5 and 5 eV, but rises to 142 μm² per μm³ by 5 eV. The sphere's plasmon needs ε₁ near −3.5 and a small ε₂.", "The remaining notes are on the crystal's structure and ground state.", "The crystal's relaxation began in space group C2/m with 7 atoms in the primitive cell, and ended within 0.03 Å of the higher symmetry of space group I4/mmm."]}, "run_times": {"this_property": ["r²SCAN single point with independent-particle optics (7 atoms, 500 k-points, 250-point k-mesh for the optics, 97 bands, k·p interpolation between the k-points): 45 s on 4 vCPUs (AMD EPYC)."]}}